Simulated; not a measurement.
{"formula": "Tl2PtTe3O12", "space_group": "R-3m", "property": "band gap", "method": {"name": "HSE06, without phonons or spin–orbit coupling, but for the values that name the coupling", "program": "dft", "known_error": "We have no test on such crystals, and in our tests on nine compounds of Pd, Pt or Ir without moments, none an oxide, fluoride or chloride, HSE06 missed the measured gap by 0.3 eV on average, either way."}, "notes": ["If this gap lies between the filled and the empty d levels of Pt, excitations within that shell can absorb light far below it.", "HSE06's band edges were sought on its k-mesh, at points where the ground state's bands lie at or near their edges, and where its own levels pointed to a narrower gap. So a place that symmetry doesn't fix is usually taken from those bands, and is only rough.", "The change that spin–orbit coupling makes to the gap is from HSE06 made self-consistent with it.", "Coordinates of k are in the reciprocal axes of the conventional cell."], "values": {"band_gap_eV": 3.04, "gap_type": "indirect", "valence_top_at": "zone-boundary point k = (0.5, 0, 0.5)", "conduction_bottom_at": "near k = (0.33, 0, 1.02)", "least_direct_gap_eV": 3.1, "least_direct_gap_at": "zone-boundary point k = (0.5, 0, 0.5)", "band_gap_with_spin_orbit_eV": 3.03, "gap_type_with_spin_orbit": "indirect, but nearly direct", "least_direct_gap_with_spin_orbit_eV": 3.05}, "structure": {"cell": {"a": 7.234, "c": 17.066}, "sites": [["Tl", "6c", 0, 0, 0.369], ["Pt", "3a", 0, 0, 0], ["Te", "9d", 0.5, 0, 0.5], ["O", "18h", 0.1302, 0.8698, 0.1887], ["O", "18h", 0.139, 0.861, 0.9425]], "relaxed_in": "r²SCAN", "starting_structure": "a guess, made by putting other elements into another crystal's structure, and relaxing or resizing it with learned potentials"}, "ground_state": {"method": "r²SCAN", "program": "dft", "energy_above_hull_meV_per_atom": 0, "band_gap_eV": 1.87, "band_gap_with_spin_orbit_eV": 1.85, "magnetic_order": "none"}, "notes_on_the_results": {"notes": ["At their nearest, the two edges' k-points lie 0.26 Å⁻¹ apart."]}, "run_times": {"this_property": ["HSE06 single point with band energies, 2 runs (18 atoms): 23 s (16 k-points, bands at 2 k-points) and 42 s (50 k-points, bands at 3 k-points) on 16 vCPUs (Intel Xeon).", "HSE06+SOC single point with band energies (18 atoms, 16 k-points, bands at 2 k-points): 2.6 min on 16 vCPUs (Intel Xeon).", "Together these used 59 vCPU-minutes."]}}